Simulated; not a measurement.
{"formula": "Zr2Zn2Ga", "space_group": "Cmmm", "property": "optical response and colour of a metal", "method": {"name": "r²SCAN", "program": "dft", "known_error": "In our tests on 21 metals, its reflectance near 633 nm missed the measured one by 4 percentage points in the median, but by 19 to 28 in copper, TiN and AuAl₂, and in an earlier test by 38 in VN."}, "notes": ["The spectrum is that of independent particles, without local fields or spin–orbit coupling. The free electrons' damping isn't calculated, but taken as 0.1 eV. The transitions between bands are smeared by 0.1 eV, and their lifetimes, which would smooth peaks and dips, are left out.", "A reflectance is a flat surface's at normal incidence, and the colour is that of its mirror reflection in daylight. They and ε are means over polarisations. The film is free-standing and has that mean ε, and the sunlight is AM1.5G. The sphere is far smaller than the wavelength, and a value for a range is a mean over photon energy.", "The lowest plasmon is taken as the first energy at which ε₁ rises through zero with an ε₂ under 2, or under 5 if that zero is sharp. The strongest peak of energy loss can lie far higher. Over 8 eV ε₁ often grazes zero, so the plasmon can be many eV wide, and another zero could have counted. Its energy hasn't been tested against measurement."], "structure": {"cell": {"a": 4.218, "b": 13.141, "c": 3.168}, "sites": [["Zr", "4i", 0, 0.1167, 0], ["Zn", "4j", 0, 0.2997, 0.5], ["Ga", "2c", 0.5, 0, 0.5]], "relaxed_in": "r²SCAN", "starting_structure": "a calculated one from the Alexandria database"}, "values": {"unscreened_plasma_energy_of_free_electrons_eV": 3.33, "least_unscreened_plasma_energy_over_polarisations_eV": 3.0, "polarisation_of_plasmon_and_onset": "along c", "lowest_plasmon_eV": 15.92, "interband_onset_eV": null, "reflectance_percent": {"450 nm": 49, "550 nm": 48, "633 nm": 51, "650 nm": 51}, "permittivity_at_633_nm": {"ε1": 2.9, "ε2": 19}, "interband_ε2": {"0.5 eV": 47, "0.75 eV": 44, "1 eV": 35, "1.25 eV": 27, "1.5 eV": 21, "2 eV": 19, "3 eV": 16, "5 eV": 10}, "colour_CIELAB": {"L*": 75, "a*": 3, "b*": 0, "C*": 3}, "sunlight_absorbed_by_an_opaque_piece_percent": 46, "daylight_through_a_10_nm_film_percent": 26, "width_of_hyperbolic_range_eV": 0.0, "absorption_of_a_small_sphere_in_water_um2_per_um3": {"400 to 700 nm": 14, "700 to 1350 nm": 5.6}, "mean_interband_ε2_from_800_to_2500_nm": 34}, "ground_state": {"method": "r²SCAN", "program": "dft", "energy_above_hull_meV_per_atom": 67, "magnetic_order": "none"}, "notes_on_the_results": {"notes": ["The free electrons' plasma energy is 3.33 eV (3.0 along a, 3.2 along b and 3.8 along c). The plasmon is given for light polarised along c, where the crystal conducts best. That polarisation's ε₁ first rises through zero at 0.73 eV, but with an ε₂ of 44 that is too damped to count as a plasmon. The lowest zero that is sharp, or has little loss, is the plasmon at 15.92 eV.", "Up to 8 eV, the mean ε₂ of the transitions between bands has a local peak of 8.7 at 6.5 eV. For light polarised along c, the ε₂ of the transitions between bands is already over 1 at 0.3 eV, the lowest energy that is looked at, so no onset is given. A clear window, in which it stays under 1 just above the plasmon, is looked for only where the plasmon lies under 5 eV.", "At 633 nm, depending on the polarisation, it reflects 49% along a, 52% along b and 51% along c, a contrast of 3 points.", "The absorption of a small sphere of it in water has no strong, clear peak between 0.5 and 5 eV, but rises to 50 μm² per μm³ by 5 eV. The sphere's plasmon needs ε₁ near −3.5 and a small ε₂.", "From 3.38 eV to 4.10 eV, ε₁ is negative for one polarisation and positive for another, and that is the widest of several such stretches. But to count as hyperbolic it has to be larger in size than ε₂ in both, and no such range is 0.05 eV wide. Within that stretch it comes nearest at 3.84 eV, where ε is 2.3 + 13i along a, 0.75 + 13i along b and −1.4 + 13i along c."]}, "run_times": {"this_property": ["r²SCAN single point with independent-particle optics (5 atoms, 640 k-points, 160-point k-mesh for the optics, 68 bands, k·p interpolation between the k-points): 44 s on 4 vCPUs (AMD EPYC)."]}}